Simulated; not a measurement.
{"formula": "Ni12PtGa3", "space_group": "P4/mmm", "property": "magnetic ground state among collinear orders", "method": {"name": "r²SCAN", "program": "dft", "known_error": "On metals of V to Ni other than oxides and halides in our tests, it told rightly whether a magnet has a net moment or is an antiferromagnet in 82 of 96, made strong magnets' net moments 14% too large on average, and gave moments to 13 of 22 that have no magnetic order. Its competing phases and elements may have used any of our builds. Put on one zero, their energies agreed within 0.13 meV per atom in nine of ten, but about one magnetic run in fifty ended in another state."}, "notes": ["The moments are spins alone, and a site's is that within a sphere whose radius is about 0.4 of its atom's shortest bond.", "A label such as Ni1 counts that element's sites, in the structure's order.", "The values with spin–orbit coupling rest on a further run, with no atom moved and the spins started along c. All the others leave it out.", "Moments that are too large can reverse the polarisation's sign, as they do in iron.", "In our tests r²SCAN made most magnetic metals' net moments too large, a few by over half. A weak moment can be several times too large, and even a large one may not be real."], "caution": "Some of these results are doubtful; see the notes after them.", "values": {"magnetic_order": "ferromagnetic", "kind_of_order_is_decided_in_this_method": true, "net_moment_μB_per_formula_unit": 5.77, "magnetisation_T": 0.37, "site_moments_μB": {"Ni1": 0.68, "Ni2": 0.41, "Ni3": 0.45, "Ni4": 0.66, "Ni5": 0.36, "Pt": 0.4}, "spin_polarisation_at_fermi_level_percent": -61, "with_spin_orbit": {"sizes_of_spin_moments_μB": {"Ni": {"from": 0.32, "to": 0.63}, "Pt": 0.36}, "net_spin_moment_μB_per_formula_unit": 5.19}, "without_it_on_the_same_k_points": {"sizes_of_spin_moments_μB": {"Ni": {"from": 0.33, "to": 0.67}, "Pt": 0.38}, "net_spin_moment_μB_per_formula_unit": 5.4}, "list_of_orders": [{"order": "parallel spins", "energy_meV_per_magnetic_atom": 0}, {"order": "spins opposed in none of the Ni4–Ni4 pairs at 2.52 Å, half of the Ni2–Ni3 pairs at 3.51 Å, none of the Ni4–Ni5 pairs at 3.51 Å and none of the Ni2–Ni2 pairs at 3.57 Å (0.3 to 0.7 μB on only 5/6 of the Ni)", "energy_meV_per_magnetic_atom": 6.3}, {"order": "spins opposed in none of the Ni4–Ni4 pairs at 2.52 Å, all of the Ni4–Ni5 pairs at 3.51 Å and none of the Ni2–Ni2 pairs at 3.57 Å (0.3 to 0.8 μB on only 5/6 of the Ni)", "energy_meV_per_magnetic_atom": 12.4}]}, "structure": {"cell": {"a": 3.569, "c": 14.187}, "sites": [["Ni", "1a", 0, 0, 0], ["Ni", "1b", 0, 0, 0.5], ["Ni", "2g", 0, 0, 0.2525], ["Ni", "4i", 0, 0.5, 0.1288], ["Ni", "4i", 0, 0.5, 0.3763], ["Pt", "1c", 0.5, 0.5, 0], ["Ga", "1d", 0.5, 0.5, 0.5], ["Ga", "2h", 0.5, 0.5, 0.2539]], "relaxed_in": "r²SCAN", "starting_structure": "a calculated one from the Alexandria database"}, "ground_state": {"method": "r²SCAN", "program": "dft", "energy_above_hull_meV_per_atom": 21}, "notes_on_the_results": {"notes": ["By their coarse meshes of k-points, the list's energies can be several meV off.", "The polarisation is averaged over about 0.1 eV, and is negative since it favours the minority spin.", "This is the lowest state found from 40 collinear starts. The list's distances and energies, per Ni or Pt atom, are from rougher runs with fewer k-points, on the structure relaxed from parallel spins. With the two compared states relaxed and with the full k-points, the best other state lies 5.8 meV per Ni or Pt atom higher. The list leaves out further states, from +26 up."]}}